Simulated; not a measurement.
{"formula": "BaBi", "space_group": "C2/m", "property": "relaxed structure and formation energy", "method": {"name": "r²SCAN+rVV10", "program": "dft"}, "notes": ["A learned potential took the relaxation's first steps, and DFT finished it. No distortion of lower symmetry was looked for, except any that an order of spins or orbitals brings, so the crystal may be unstable against one.", "The values with spin–orbit coupling rest on a further run, with no atom moved. All the others leave it out.", "The hull is built from a list of measured and predicted phases of these elements, in the same method. Most of those were relaxed by a learned potential and then loosely by DFT, which in a few left the potential's cell as it was.", "Without spin–orbit coupling, which lowers free atoms of Tl, Pb, Bi and Po, the cohesive energy is too high.", "The states at the Fermi level are averaged over about 0.1 eV.", "The formation energy is relative to bcc Ba and rhombohedral Bi."], "structure": {"cell": {"a": 12.859, "b": 4.904, "c": 5.376, "beta": 101.19}, "sites": [["Ba", "4i", 0.1233, 0, 0.2444], ["Bi", "4i", 0.402, 0, 0.288]], "relaxed_in": "r²SCAN+rVV10", "before_relaxation": {"source": "a calculated one from the Alexandria database", "space_group": "C2/m", "cell": {"a": 13.122, "b": 4.943, "c": 5.443, "beta": 100.69}, "sites": [["Ba", "4i", 0.1254, 0, 0.2479], ["Bi", "4i", 0.4035, 0, 0.2865]]}}, "values": {"formation_energy_eV_per_atom": -1.046, "energy_above_hull_meV_per_atom": 59, "cohesive_energy_eV_per_atom": 3.43, "band_gap_eV": 0.0, "states_at_fermi_level_per_eV_per_atom": 0.18, "unenhanced_sommerfeld_coefficient_mJ_per_K2_per_mol_of_atoms": 0.42, "density_g_per_cm3": 6.92, "volume_Å3_per_atom": 41.57, "magnetic_order": "none", "formation_energy_with_spin_orbit_eV_per_atom": -1.048, "band_gap_with_spin_orbit_eV": 0.0, "states_at_fermi_level_with_spin_orbit_per_eV_per_atom": 0.24, "dimensions_of_bonding": 3, "is_polar": false, "nearest_neighbours_Å": {"Bi–Bi": 3.05, "Ba–Bi": 3.55}, "neighbours": {"Ba": "7 Bi at 3.55 to 3.80 Å and 1 Ba at 3.71 Å", "Bi": "1 Bi at 3.05 Å and 7 Ba at 3.55 to 3.80 Å"}, "lowest_mixture_of_other_formulas": [{"formula": "Ba11Bi10", "space_group": "Immm", "share_of_atoms": 0.808, "formation_energy_eV_per_atom": -1.142, "structure_is_by_analogy": true}, {"formula": "Ba2Bi3", "space_group": "Immm", "share_of_atoms": 0.192, "formation_energy_eV_per_atom": -0.952, "structure_is_from": "the Materials Project"}], "energy_above_that_mixture_meV_per_atom": 59}, "notes_on_the_results": {"notes": ["Another structure of this formula, one from Alexandria in space group P6_3/mmc, lies 29 meV per atom below the crystal. That structure has a formation energy of −1.075 eV per atom and 44.8 Å³ per atom, and is listed with 4 atoms in its primitive cell. On its own mesh of k-points, that structure's gap is zero in r²SCAN+rVV10.", "No moments survive from a start with parallel spins.", "It has no gap, as the valence and conduction bands overlap, by at least 0.50 eV.", "With spin–orbit coupling it has no gap, as the valence and conduction bands overlap by at least 0.55 eV. Without it there is none, as they overlap by at least 0.50 eV. The two overlaps come from different k-points, so a change in them needn't all be the coupling's."], "on_the_method": {"known_error": "On compounds with a large volume per atom in our tests, it missed measured formation enthalpies by 0.06 eV per atom and volumes by 1.7% on average. Its competing phases and elements may have used any of our builds. Put on one zero, their energies agreed within 0.13 meV per atom in nine of ten, but about one magnetic run in fifty ended in another state."}}, "run_times": {"relaxation_and_ground_state": ["The learned potential PET-MAD, first guess at the structure, which DFT may not use (4 atoms): 15 s on 4 vCPUs (AMD EPYC).", "r²SCAN+rVV10 single point, 3 runs (4 atoms): from 8 s (216 k-points, light settings) to 17 s (216 k-points, spin-polarised, light settings) on 4 vCPUs (Intel Xeon), summing to 38 s.", "r²SCAN+rVV10 relaxation, 2 runs (4 atoms): 7 s (240 k-points, 7 steps) and 21 s (1,452 k-points, 5 steps) on 16 vCPUs (AMD EPYC).", "r²SCAN+rVV10 single point with band energies, 2 runs (4 atoms, 288 k-points): 7 s (bands at 396 k-points) and 16 s (bands at 1,369 k-points) on 16 vCPUs.", "r²SCAN+rVV10 single point with band energies, 2 runs (4 atoms, 288 k-points): 15 s (bands at 17 k-points) and 18 s (bands at 38 k-points) on 4 vCPUs (Intel Xeon).", "r²SCAN+rVV10 single point with density of states (4 atoms, 960 k-points): 12 s on 16 vCPUs (AMD EPYC).", "r²SCAN+rVV10+SOC single point with density of states (4 atoms, 960 k-points): 69 s on 16 vCPUs (Intel Xeon).", "r²SCAN+rVV10+SOC single point with band energies (4 atoms, 960 k-points, bands at 12 k-points): 29 s on 16 vCPUs (Intel Xeon).", "Together these used 49 vCPU-minutes."]}}